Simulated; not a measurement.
{"formula": "Bi4Te5S", "space_group": "Cm", "property": "Raman spectrum", "method": {"name": "harmonic modes at Γ, from force constants by displacements in r²SCAN+rVV10, and Born charges and Raman tensors by perturbation theory in r²SCAN, with Placzek's formula for a powder's areas at 532 nm and 300 K, off resonance", "program": "The DFT code, with our own scripts for the modes, their symmetries and their areas", "known_error": "In our tests on 40 insulators, half of 110 measured Raman lines were met within 1.4%, and nine in ten within 7%."}, "notes": ["Strongest means of largest area. Widths aren't calculated, and a narrow line may stand taller.", "Only a few kinds of bond are examined in naming a mode's motion, so it may also stretch others.", "The vibrations are calculated without spin–orbit coupling, which can shift them with such heavy atoms.", "Stability away from Γ wasn't calculated.", "The remaining notes are on the crystal's structure and ground state.", "Without spin–orbit coupling, the gap in r²SCAN+rVV10 of a compound of Pb, Bi or Po can be far wider than the real one, as it is in PbTe and Bi₂Te₃.", "With spin–orbit coupling a gap in r²SCAN+rVV10 is usually too narrow, so it needn't be nearer the real one than the gap without."], "caution": "Some of these results are doubtful; see the notes after them.", "values": {"lines_allowed_by_symmetry": 27, "strongest_line_cm-1": null, "strongest_line_percent_of_area": null, "strongest_line_efficiency_1e-9_per_cm_per_sr": null, "total_efficiency_1e-9_per_cm_per_sr": null, "lines": [{"frequency_cm-1": 32, "symmetry": "A′", "area_percent_of_strongest": null, "kinetic_energy_and_motion": "Bi 80%, Te 20%"}, {"frequency_cm-1": 34, "symmetry": "A″", "area_percent_of_strongest": null, "kinetic_energy_and_motion": "Bi 87%"}, {"frequency_cm-1": 39, "symmetry": "A″", "area_percent_of_strongest": null, "kinetic_energy_and_motion": "Bi 73%, Te 27%"}, {"frequency_cm-1": 39, "symmetry": "A′", "area_percent_of_strongest": null, "kinetic_energy_and_motion": "Bi 78%, Te 21%"}, {"frequency_cm-1": 51, "symmetry": "A″", "area_percent_of_strongest": null, "kinetic_energy_and_motion": "Bi 69%, Te 31%"}, {"frequency_cm-1": 55, "symmetry": "A′", "area_percent_of_strongest": null, "kinetic_energy_and_motion": "Bi 83%, Te 16%"}, {"frequency_cm-1": 59, "symmetry": "A′", "area_percent_of_strongest": null, "kinetic_energy_and_motion": "Bi 59%, Te 40%"}, {"frequency_cm-1": 64, "symmetry": "A″", "area_percent_of_strongest": null, "kinetic_energy_and_motion": "Te 63%, Bi 31%"}, {"frequency_cm-1": 64, "symmetry": "A′", "area_percent_of_strongest": null, "kinetic_energy_and_motion": "Bi 49%, Te 47%"}, {"frequency_cm-1": 64, "symmetry": "A′", "area_percent_of_strongest": null, "kinetic_energy_and_motion": "Bi 51%, Te 48%"}, {"frequency_cm-1": 78, "symmetry": "A″", "area_percent_of_strongest": null, "kinetic_energy_and_motion": "Te 66%, Bi 33%"}, {"frequency_cm-1": 78, "symmetry": "A′", "area_percent_of_strongest": null, "kinetic_energy_and_motion": "Bi 50%, Te 46%"}, {"frequency_cm-1": 87, "symmetry": "A′", "area_percent_of_strongest": null, "kinetic_energy_and_motion": "Te 87%"}, {"frequency_cm-1": 100, "symmetry": "A′", "area_percent_of_strongest": null, "kinetic_energy_and_motion": "Te 88%"}, {"frequency_cm-1": 103, "symmetry": "A″", "area_percent_of_strongest": null, "kinetic_energy_and_motion": "Te 87%"}, {"frequency_cm-1": 103, "symmetry": "A′", "area_percent_of_strongest": null, "kinetic_energy_and_motion": "Te 80%, Bi 20%"}, {"frequency_cm-1": 104, "symmetry": "A″", "area_percent_of_strongest": null, "kinetic_energy_and_motion": "Te 88%"}, {"frequency_cm-1": 109, "symmetry": "A′", "area_percent_of_strongest": null, "kinetic_energy_and_motion": "Te 75%, Bi 24%"}, {"frequency_cm-1": 111, "symmetry": "A″", "area_percent_of_strongest": null, "kinetic_energy_and_motion": "Te 74%, Bi 25%"}, {"frequency_cm-1": 111, "symmetry": "A′", "area_percent_of_strongest": null, "kinetic_energy_and_motion": "Te 88%"}, {"frequency_cm-1": 114, "symmetry": "A′", "area_percent_of_strongest": null, "kinetic_energy_and_motion": "Te 88%"}, {"frequency_cm-1": 126, "symmetry": "A′", "area_percent_of_strongest": null, "kinetic_energy_and_motion": "Te 59%, Bi 40%"}, {"frequency_cm-1": 136, "symmetry": "A′", "area_percent_of_strongest": null, "kinetic_energy_and_motion": "Te 50%, Bi 50%"}, {"frequency_cm-1": 147, "symmetry": "A′", "area_percent_of_strongest": null, "kinetic_energy_and_motion": "Te 55%, Bi 44%"}, {"frequency_cm-1": 161, "symmetry": "A″", "area_percent_of_strongest": null, "kinetic_energy_and_motion": "S 88%; stretches Bi–S"}, {"frequency_cm-1": 193, "symmetry": "A′", "area_percent_of_strongest": null, "kinetic_energy_and_motion": "S 91%; stretches Bi–S"}, {"frequency_cm-1": 208, "symmetry": "A′", "area_percent_of_strongest": null, "kinetic_energy_and_motion": "S 87%; stretches Bi–S"}], "optical_modes_by_where_symmetry_allows_them": {"Raman and infrared": "18A′ + 9A″"}, "mean_electronic_permittivity": 22.24}, "structure": {"cell": {"a": 20.866, "b": 4.335, "c": 7.49, "beta": 97.09}, "sites": [["Bi", "2a", 0, 0, 0], ["Bi", "2a", 0.2017, 0, 0.4103], ["Bi", "2a", 0.4974, 0, 0.5204], ["Bi", "2a", 0.6968, 0, 0.9108], ["Te", "2a", 0.0997, 0, 0.7068], ["Te", "2a", 0.2827, 0, 0.0997], ["Te", "2a", 0.5962, 0, 0.21], ["Te", "2a", 0.7838, 0, 0.6107], ["Te", "2a", 0.9161, 0, 0.3146], ["S", "2a", 0.4359, 0, 0.8204]], "relaxed_in": "r²SCAN+rVV10", "starting_structure": "a calculated one, made by putting other elements into a structure from the Materials Project or the Crystallography Open Database and relaxing it with the learned potential PET-OMat"}, "ground_state": {"method": "r²SCAN+rVV10", "program": "dft", "energy_above_hull_meV_per_atom": 28, "magnetic_order": "none"}, "notes_on_the_results": {"notes": ["In r²SCAN+rVV10 the least direct gap is only 0.67 eV, under our limit of 0.7 eV, below which a response of third order depends strongly on the gap, and may not be converged. So the lines' areas are unsettled, and nothing that rests on them counts as a value.", "Its lines under 50 cm⁻¹ aren't counted among the strongest, in the shares or in the efficiencies. They lie close to the laser's own line, and their areas go nearly as the inverse square of an unsure frequency. As calculated, and in percent of the strongest line above 50 cm⁻¹, those areas are 3 at 32, under 1 at 34, 2 at 39 and 4 at 39 cm⁻¹.", "By the unsettled areas, the line of largest area above 50 cm⁻¹, at 64 cm⁻¹ and of symmetry A′, has an efficiency of 153037 × 10⁻⁹ per cm and steradian, and 17% of the area of all the transverse lines above 50 cm⁻¹. Together, they have 891940 × 10⁻⁹ per cm and steradian.", "The line at 111 cm⁻¹ is 96% as strong as the strongest, so a small error could make them change places.", "A spectrum might not resolve the strongest and the lines at 63.9 and 63.9 cm⁻¹. As one line, they would have an efficiency of 218733 × 10⁻⁹ per cm and steradian, but only vibrations that symmetry makes equal count as one line here.", "In the vibration at 64 cm⁻¹, with the largest move of an atom taken as 0.1 Å, the first-order changes of length include −0.02 to +0.03 Å for Bi–S (2.72 to 2.80 Å long, and changing most at 2.72) and −0.04 to +0.11 Å for Bi–Te (3.04 to 3.31 Å long, and changing most at 3.26).", "For the three strongest lines above 50 cm⁻¹ by the unsettled areas, the sites with at least 15% of the kinetic energy are: Bi3 (19%), Te5 (18%) and Te2 (15%) in the A′ line at 64 cm⁻¹; Te2 (40%) and Te5 (23%) in the A″ line at 111 cm⁻¹; Te2 (29%), Te4 (24%), Bi4 (23%) and Bi2 (18%) in the A′ line at 147 cm⁻¹. An element's sites are numbered in the structure's order.", "With a least direct gap of only 0.67 eV in r²SCAN+rVV10, the Raman strengths are rough, and in our test a gap of 1.2 eV gave ZnO the wrong strongest line. They grow fast as a gap narrows, so any error in the gap shows in them, and a laser of 2.33 eV that is near the real gap, or above it, gives other strengths, by resonance.", "Polar modes are given at their transverse frequencies, with only the Raman area that is scattered within about 15 cm⁻¹ of those. Their longitudinal and oblique waves scatter at other frequencies, up to 218 cm⁻¹, and are left out of the lines, the total and the shares.", "Spin–orbit coupling, which this spectrum leaves out, closes the crystal's calculated gap, and if it closes the real one these values don't hold."]}, "run_times": {"this_property": ["r²SCAN+rVV10 finite-difference Γ-point phonons with their ground state (10 atoms, 135 k-points): 5.3 min on 16 vCPUs (AMD EPYC).", "r²SCAN DFPT permittivity and Born charges with their ground state (10 atoms, 135 k-points, further k-points of its own for the field's response): 10 min on 4 vCPUs (Intel Xeon 6975P-C).", "r²SCAN DFPT Raman tensors and χ⁽²⁾ with their ground state (10 atoms, 36 k-points, 288-point k-mesh for the density and further k-points of its own for the field's response): 69 min on 16 vCPUs (AMD EPYC).", "Together these used 21 vCPU-hours."]}}